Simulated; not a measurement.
{"formula": "Hf2TiNi2Pd2As4", "space_group": "Pm", "property": "Bader charges", "method": {"name": "r²SCAN, with Bader's analysis of the density", "program": "our DFT code", "known_error": "In our tests on over 100 crystals, our DFT code's and VASP's mean charges of an element differed by 0.01 e in the median, and by about 0.3 e at most, in perchlorates, where our DFT code's match a calculation with all the electrons."}, "notes": ["Sites are numbered by element in the order of the structure's list, and are given only where an element's atoms differ by 0.05 e or more.", "A Bader charge is not an oxidation state: in a salt it's usually smaller, and in an alloy it also counts how the atoms share the space.", "Our own script averages the atoms' charges, and gives any maximum of the density on a bond between two like atoms of a non-metal or metalloid to those atoms.", "Electrons between the atoms, as in an electride, count as an atom's unless the density has a maximum there.", "The values leave out spin–orbit coupling."], "structure": {"cell": {"a": 6.424, "b": 3.792, "c": 7.429, "beta": 90.9}, "sites": [["Hf", "1a", 0, 0, 0], ["Hf", "1b", 0.0788, 0.5, 0.3765], ["Ti", "1a", 0.5131, 0, 0.8713], ["Ni", "1a", 0.9092, 0, 0.6259], ["Ni", "1b", 0.7046, 0.5, 0.1217], ["Pd", "1a", 0.4075, 0, 0.255], ["Pd", "1b", 0.1661, 0.5, 0.7464], ["As", "1a", 0.3213, 0, 0.5737], ["As", "1a", 0.7898, 0, 0.3177], ["As", "1b", 0.3104, 0.5, 0.0571], ["As", "1b", 0.769, 0.5, 0.7931]], "relaxed_in": "r²SCAN", "starting_structure": "a calculated one from the Open Quantum Materials Database"}, "values": {"mean_charges_e": {"Hf": 1.71, "Ti": 1.43, "Ni": -0.17, "Pd": -0.52, "As": -0.87}, "charges_of_unlike_sites_e": {"Hf1": 1.67, "Hf2": 1.74, "Ni1": -0.1, "Ni2": -0.23, "Pd1": -0.45, "Pd2": -0.6, "As1": -0.58, "As2": -0.94, "As3": -1.02, "As4": -0.93}, "mean_basin_volumes_Å3": {"Hf": 13.5, "Ti": 10.5, "Ni": 13.3, "Pd": 17.5, "As": 20.4}}, "ground_state": {"method": "r²SCAN", "program": "our DFT code", "energy_above_hull_meV_per_atom": 37, "magnetic_order": "none"}, "run_times": {"this_property": ["Our DFT code, r²SCAN single point with Bader charges (11 atoms, 480 k-points): 51 s on 16 vCPUs (Intel Xeon)."]}}